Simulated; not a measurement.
{"formula": "K2Be2F7", "space_group": "C2/m", "property": "electric field gradients and quadrupole couplings", "method": {"name": "r²SCAN", "program": "dft", "known_error": "In our tests on 74 crystals, none a known magnet or with a U, 83 quadrupole couplings lay typically 10% from the measured ones, but small ones can be far off, and in four salts with nearly degenerate d orbitals Fe's Mössbauer splittings were mostly 1.6 to 3 times too large."}, "notes": ["The gradients are for atoms at rest. Vzz is the tensor's principal value of largest size. A coupling is the size of eQVzz/h, for the isotope's tabulated quadrupole moment Q (Stone, IAEA, INDC(NDS)-0833, 2021). A site's number counts its element's sites in the structure's order.", "The gradients are those of the magnetic state, whose order, uneven filling of the orbitals or slight distortion can give a site a gradient or an asymmetry that the structure's symmetry forbids. Where it makes a site's atoms differ, the largest is given. An NQR line leaves out the hyperfine field of that order, which would split it.", "The remaining notes are on the crystal's structure and ground state.", "r²SCAN can give a metal moments that are too large, or that the real one lacks, and can choose the wrong order."], "caution": "Some of these results are doubtful; see the notes after them.", "values": {"sites": {"K": {"Vzz_1e21_V_per_m2": 0.57, "asymmetry": 0.53, "Vzz_axis": "along b", "isotope": "39K", "quadrupole_coupling_size_MHz": 0.837, "highest_NQR_line_MHz": 0.438}, "Be": {"Vzz_1e21_V_per_m2": -0.35, "asymmetry": 0.49, "isotope": "9Be", "quadrupole_coupling_size_MHz": 0.447, "highest_NQR_line_MHz": 0.232}, "F1": {"Vzz_1e21_V_per_m2": 10.0, "asymmetry": 0.04}, "F2": {"Vzz_1e21_V_per_m2": 4.64, "asymmetry": 0.1}, "F3": {"Vzz_1e21_V_per_m2": 9.74, "asymmetry": 0.84}}}, "structure": {"cell": {"a": 7.323, "b": 8.182, "c": 5.015, "beta": 94.93}, "sites": [["K", "4g", 0, 0.2507, 0], ["Be", "4i", 0.218, 0, 0.5294], ["F", "2c", 0, 0, 0.5], ["F", "4i", 0.2771, 0, 0.8235], ["F", "8j", 0.2143, 0.3565, 0.6362]], "relaxed_in": "r²SCAN", "starting_structure": "a calculated one from the Alexandria database"}, "ground_state": {"method": "r²SCAN", "program": "dft", "energy_above_hull_meV_per_atom": 69, "magnetic_order": "ferromagnetic", "kind_of_order_is_decided_in_this_method": false}, "notes_on_the_results": {"notes": ["At Be, F1, F2 and F3, a coarser mesh of k-points may change the gradient by up to a quarter, or by 0.04 × 10²¹ V/m² where it is small.", "Where the asymmetry is near 1, Vzz's sign and axis say little.", "The remaining notes are on the crystal's structure and ground state.", "The magnetic order is undecided, since the lowest states are too close to rank with confidence.", "The crystal's carriers and moments are those of holes in its anions' p bands. A functional without exact exchange spreads such holes too far, and so can a hybrid on the same symmetric structure. A real crystal would probably trap them, on single anions or in bonds between two, and not be a magnetic metal."]}, "run_times": {"this_property": ["r²SCAN single point with electric field gradients, 2 runs (11 atoms, spin-polarised): 37 s (576 k-points) and 55 s (1,296 k-points) on 16 vCPUs (Intel Xeon)."]}}